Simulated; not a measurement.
{"formula": "BaAs2F8", "space_group": "C2/m", "property": "dielectric response", "method": {"name": "r²SCAN perturbation theory for the field, and r²SCAN+rVV10 finite displacements for the vibrations, at 0 K", "program": "dft", "known_error": "In our tests against measurements, in r²SCAN, electronic permittivities of main-group and closed-shell compounds were typically 4% too high (65 crystals)."}, "notes": ["The indices and the reflectance, at normal incidence, hold well below the gap and above the vibrations, and the polarisability is by Clausius and Mossotti's relation. A single permittivity is a mean over directions, and the single index and the reflectance follow from the mean electronic permittivity. The principal indices are listed lowest first, and the birefringence is their spread.", "Tensors have x along a and y in the plane of a and b, and a Born tensor is that of the atom at its site's listed position, with a row for each direction of the field. An element's sites are numbered in the structure's order.", "The listed frequencies are harmonic, at Γ and transverse, with each degenerate set given once, and a negative one is imaginary. Stability away from Γ wasn't calculated.", "The remaining notes are on the crystal's structure and ground state.", "The gap of a halide in r²SCAN+rVV10 is typically 25 to 35% too narrow, by our tests."], "caution": "Some of these results are doubtful; see the notes after them.", "structure": {"cell": {"a": 9.355, "b": 5.044, "c": 6.855, "beta": 97.24}, "sites": [["Ba", "2a", 0, 0, 0], ["As", "4i", 0.3346, 0, 0.3576], ["F", "4i", 0.1374, 0, 0.4109], ["F", "4i", 0.5064, 0, 0.7986], ["F", "8j", 0.2291, 0.2476, 0.8104]], "relaxed_in": "r²SCAN+rVV10", "starting_structure": "a calculated one from the Alexandria database"}, "values": {"static_permittivity": null, "electronic_permittivity": 2.53, "ionic_permittivity": null, "refractive_index": 1.59, "principal_refractive_indices": [1.556, 1.576, 1.64], "birefringence": 0.084, "reflectance_below_the_gap": 0.052, "electronic_polarisability_Å3_per_formula_unit": 12.9, "static_permittivity_tensor": null, "electronic_permittivity_tensor": [[2.66, 0, -0.08], [0, 2.48, 0], [-0.08, 0, 2.45]], "born_charges_e": [{"site": "Ba", "mean": 2.72, "tensor": [[2.66, 0, 0.08], [0, 2.73, 0], [0.02, 0, 2.76]]}, {"site": "As", "mean": 3.13, "tensor": [[3.85, 0, -0.54], [0, 2.62, 0], [-0.57, 0, 2.91]]}, {"site": "F1", "mean": -1.26, "tensor": [[-2.02, 0, -0.02], [0, -0.89, 0], [0.3, 0, -0.88]]}, {"site": "F2", "mean": -1.22, "tensor": [[-1.53, 0, 0.84], [0, -0.88, 0], [0.49, 0, -1.25]]}, {"site": "F3", "mean": -1.0, "tensor": [[-0.81, 0.06, -0.16], [0.13, -1.11, 0.72], [-0.12, 0.41, -1.08]]}], "infrared_active_frequencies_cm-1": [-8, 69, 71, 82, 93, 118, 217, 230, 290, 339, 341, 392, 404, 558, 642], "permittivity_that_each_adds": null, "other_optical_frequencies_cm-1": [52, 66, 76, 117, 143, 144, 214, 218, 336, 344, 372, 401, 419, 587, 677], "highest_polar_longitudinal_frequency_cm-1": 682}, "ground_state": {"method": "r²SCAN+rVV10", "program": "dft", "energy_above_hull_meV_per_atom": 36, "magnetic_order": "none"}, "notes_on_the_results": {"notes": ["Light that passes straight through the layers has indices of 1.576 and 1.630, which differ by 0.054.", "The static permittivity is too unsure to count as a result. A polar vibration, at 8i cm⁻¹, is too near zero to tell whether the crystal would distort, since for such a vibration a real frequency under 28 cm⁻¹ can't be told from an imaginary one. From the electrons and the real vibrations alone, the static permittivity would be 8.89 along b, and from 7.87 to 11.5 in the plane of a and c, with a mean of 9.43.", "The lowest optical vibration's kinetic energy is 92% F, and the highest one's 81% F and 19% As.", "By site, the lowest vibration's kinetic energy is 89% F3.", "The structure's symmetry forbids piezoelectricity."]}, "run_times": {"this_property": ["r²SCAN+rVV10 finite-difference Γ-point phonons with their ground state (11 atoms, 60 k-points): 48 s on 16 vCPUs (Intel Xeon).", "r²SCAN DFPT permittivity and Born charges with their ground state (11 atoms, 60 k-points, further k-points of its own for the field's response): 10 s on 16 vCPUs (AMD EPYC).", "Together these used 15 vCPU-minutes."]}}